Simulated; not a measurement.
{"formula": "Na2UO2Cl4", "space_group": "C2/m", "property": "orbital make-up of the electronic states", "method": {"name": "r²SCAN+rVV10, with Löwdin's projections of the states", "program": "our DFT code", "known_error": "In our tests on 61 crystals, our DFT code and VASP agreed within 0.05 eV on a centre and 1 point on a share nine times in ten, but another choice of orbitals often changes a share by 10 to 60% of itself, and typically moves a centre by 0.1 eV, or by 0.3 for an early metal's d and 0.7 for a metal's p."}, "notes": ["Our DFT code projects the states on free atoms' orbitals, made orthogonal by Löwdin's method, and our own script averages over energy, so counts and shares are approximate.", "A shell's centre is the mean energy of the middle 80% of its filled states, over all its element's atoms, and its marks are the means around their 10% and 90% points. Its count includes its share of the bonds, so a formally empty shell has one too.", "What a shell has below the lowest energy that is counted, as in the 2s bands of N, O and F, is left out, so its count can be short.", "Energies are from the valence-band top, and states are counted down to −12 eV. A shell may have gaps between its marks, so its centre is a mean and needn't be a level. Weight in a distant band can pull a mark far out, and the centre too.", "In reality the 5f states of U are much changed by spin–orbit coupling and by correlation, which are left out, so their figures are only a rough guide.", "The shares of the highest filled and the lowest empty state are means over any states that are degenerate with them. Those within 0.3 eV can differ, since a flatter band nearby can outweigh that state.", "The rest of the states lies in shells that aren't named, such as most elements' outer s, or in no orbital, as between the atoms. Most metals' empty p shells aren't projected on, so their neighbours' counts and shares take in part of that weight.", "The d shell of U is wide enough to take in part of the neighbours' states, so its weight in the filled states can be too high.", "The remaining notes are on the crystal's structure and ground state.", "Where empty 5f levels set the gap, that in r²SCAN+rVV10 can be far narrower than a hybrid functional's, and we haven't tested it against measurement.", "With spin–orbit coupling a gap in r²SCAN+rVV10 is usually too narrow, so it needn't be nearer the real one than the gap without."], "values": {"filled_shells": {"U 6d": {"electrons_per_atom": 1.8, "centre_eV": -2.64, "lower_mark_eV": -3.2, "upper_mark_eV": -1.5}, "U 5f": {"electrons_per_atom": 2.7, "centre_eV": -1.63, "lower_mark_eV": -2.4, "upper_mark_eV": -0.4}, "O 2p": {"electrons_per_atom": 4.4, "centre_eV": -2.56, "lower_mark_eV": -3.8, "upper_mark_eV": -1.0}, "Cl 3p": {"electrons_per_atom": 5.5, "centre_eV": -0.96, "lower_mark_eV": -2.0, "upper_mark_eV": -0.2}}, "shares_within_0.3_eV_of_the_valence_band_top_percent": {"Cl 3p": 84, "O 2p": 8, "U 5f": 5, "the rest": 2}, "shares_within_0.3_eV_of_the_conduction_band_bottom_percent": {"U 5f": 93, "Cl 3p": 6, "the rest": 1}, "shares_of_the_highest_filled_state_percent": {"Cl 3p": 73, "U 5f": 11, "O 2p": 11, "the rest": 5}, "shares_of_the_lowest_empty_state_percent": {"U 5f": 100}}, "structure": {"cell": {"a": 11.469, "b": 7.446, "c": 6.308, "beta": 106.11}, "sites": [["Na", "4i", 0.2249, 0, 0.6258], ["U", "2a", 0, 0, 0], ["O", "4i", 0.1324, 0, 0.904], ["Cl", "8j", 0.098, 0.244, 0.3062]], "relaxed_in": "r²SCAN+rVV10", "starting_structure": "a calculated one from the Alexandria database"}, "ground_state": {"method": "r²SCAN+rVV10", "program": "our DFT code", "energy_above_hull_meV_per_atom": 57, "magnetic_order": "none"}, "run_times": {"this_property": ["Our DFT code, r²SCAN+rVV10 single point with density of states (9 atoms, 4×4×4 k-mesh, 9×9×9 k-mesh for the density of states): 25 s on 16 vCPUs (Intel Xeon)."]}}